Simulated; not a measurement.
{"formula": "Pb8Cd(BO3)6", "space_group": "R-3", "property": "orbital make-up of the electronic states", "method": {"name": "r²SCAN, with Löwdin's projections of the states", "program": "our DFT code", "known_error": "In our tests on 61 crystals, our DFT code and VASP agreed within 0.05 eV on a centre and 1 point on a share nine times in ten, but another choice of orbitals often changes a share by 10 to 60% of itself, and typically moves a centre by 0.1 eV, or by 0.3 for an early metal's d and 0.7 for a metal's p."}, "notes": ["Our DFT code projects the states on free atoms' orbitals, made orthogonal by Löwdin's method, and our own script averages over energy, so counts and shares are approximate.", "A shell's centre is the mean energy of the middle 80% of its filled states, over all its element's atoms, and its marks are the means around their 10% and 90% points. Its count includes its share of the bonds, so a formally empty shell has one too.", "What a shell has below the lowest energy that is counted, as in the 2s bands of N, O and F, is left out, so its count can be short.", "In our tests against measurement (in arXiv:1505.05245 and arXiv:2007.11150), r²SCAN put the d states of Zn and Cd 1.6 to 3.2 eV too high.", "Energies are from the valence-band top, and states are counted down to −12 eV, or −17 for Pb 6s and Cd 4d. A shell may have gaps between its marks, so its centre is a mean and needn't be a level. Weight in a distant band can pull a mark far out, and the centre too.", "The shares of the highest filled and the lowest empty state are means over any states that are degenerate with them. Those within 0.3 eV can differ, since a flatter band nearby can outweigh that state.", "The rest of the states lies in shells that aren't named, such as most elements' outer s, or in no orbital, as between the atoms. Most metals' empty p shells aren't projected on, so their neighbours' counts and shares take in part of that weight.", "These states are calculated without spin–orbit coupling, which would split Pb 6p.", "The remaining notes are on the crystal's structure and ground state.", "The gap in r²SCAN is typically 20 to 30% too narrow, by our tests.", "With spin–orbit coupling a gap in r²SCAN is usually too narrow, so it needn't be nearer the real one than the gap without."], "structure": {"cell": {"a": 9.663, "c": 18.884}, "sites": [["Pb", "6c", 0, 0, 0.1901], ["Pb", "18f", 0.0299, 0.2713, 0.5827], ["Cd", "3a", 0, 0, 0], ["B", "18f", 0.0132, 0.6031, 0.5694], ["O", "18f", 0.0018, 0.4025, 0.1317], ["O", "18f", 0.0323, 0.1953, 0.0778], ["O", "18f", 0.0672, 0.5581, 0.4155]], "relaxed_in": "r²SCAN", "starting_structure": "a calculated one from the Materials Cloud three-dimensional crystals database, as copied in the data set Massive Atomic Diversity"}, "values": {"filled_shells": {"Pb 6s": {"electrons_per_atom": 1.8, "centre_eV": -5.45, "lower_mark_eV": -7.8, "upper_mark_eV": -0.5}, "Pb 6p": {"electrons_per_atom": 1.0, "centre_eV": -2.89, "lower_mark_eV": -5.7, "upper_mark_eV": -0.6}, "Cd 4d": {"electrons_per_atom": 9.9, "centre_eV": -6.15, "lower_mark_eV": -7.1, "upper_mark_eV": -3.9}, "B 2p": {"electrons_per_atom": 1.0, "centre_eV": -4.45, "lower_mark_eV": -6.6, "upper_mark_eV": -2.8}, "O 2p": {"electrons_per_atom": 4.9, "centre_eV": -2.88, "lower_mark_eV": -6.3, "upper_mark_eV": -0.6}}, "shares_within_0.3_eV_of_the_valence_band_top_percent": {"O 2p": 74, "Pb 6s": 16, "Pb 6p": 6, "Cd 4d": 1, "the rest": 2}, "shares_within_0.3_eV_of_the_conduction_band_bottom_percent": {"Pb 6p": 69, "O 2p": 14, "Pb 6s": 4, "B 2p": 2, "the rest": 11}, "shares_of_the_highest_filled_state_percent": {"O 2p": 70, "Pb 6s": 21, "Pb 6p": 7, "the rest": 2}, "shares_of_the_lowest_empty_state_percent": {"Pb 6p": 70, "O 2p": 14, "Pb 6s": 3, "B 2p": 2, "the rest": 12}}, "ground_state": {"method": "r²SCAN", "program": "our DFT code", "energy_above_hull_meV_per_atom": 1, "magnetic_order": "none"}, "run_times": {"this_property": ["Our DFT code, r²SCAN single point with density of states (33 atoms, 4×4×4 k-mesh, 8×8×8 k-mesh for the density of states): 62 s on 16 vCPUs (AMD EPYC)."]}}